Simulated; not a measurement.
{"formula": "Ba2ZnBiAs", "space_group": "Cmc2_1", "property": "electric field gradients and quadrupole couplings", "method": {"name": "r²SCAN+rVV10", "program": "dft", "known_error": "In our tests on 74 crystals, 83 quadrupole couplings of various elements lay typically 10% from the measured ones, and within 25% four times in five, though small ones can be far off."}, "notes": ["The gradients are for atoms at rest. Vzz is the tensor's principal value of largest size. A coupling is the size of eQVzz/h, for the isotope's tabulated quadrupole moment Q (Stone, IAEA, INDC(NDS)-0833, 2021, and for Bi arXiv:2503.19488). A site's number counts its element's sites in the structure's order. The gradients are calculated with harder PAW data than usual, which can change the gradients at elements other than Bi by about a tenth.", "Spin–orbit coupling is left out, which can move the gradients at and beside Bi. In our tests it moved some heavy elements' by next to nothing, and Bi's in Bi₂Se₃ by over half."], "caution": "Some of these results are doubtful; see the notes after them.", "values": {"sites": {"Ba1": {"Vzz_1e21_V_per_m2": -5.51, "asymmetry": 0.44, "isotope": "137Ba", "quadrupole_coupling_size_MHz": 31.5, "highest_NQR_line_MHz": 16.2}, "Ba2": {"Vzz_1e21_V_per_m2": 8.2, "asymmetry": 0.86, "isotope": "137Ba", "quadrupole_coupling_size_MHz": 46.8, "highest_NQR_line_MHz": 26.1}, "Zn": {"Vzz_1e21_V_per_m2": -3.46, "asymmetry": 0.51, "isotope": "67Zn", "quadrupole_coupling_size_MHz": 10.2, "highest_NQR_line_MHz": 2.93}, "Bi": {"Vzz_1e21_V_per_m2": -61.0, "asymmetry": 0.55, "Vzz_axis": "along a", "isotope": "209Bi", "quadrupole_coupling_size_MHz": 622, "highest_NQR_line_MHz": 101}, "As": {"Vzz_1e21_V_per_m2": -14.1, "asymmetry": 0.94, "isotope": "75As", "quadrupole_coupling_size_MHz": 106, "highest_NQR_line_MHz": 60.1}}}, "structure": {"cell": {"a": 4.634, "b": 17.322, "c": 8.446}, "sites": [["Ba", "4a", 0, 0.0349, 0], ["Ba", "4a", 0, 0.225, 0.3626], ["Zn", "4a", 0, 0.4074, 0.1479], ["Bi", "4a", 0, 0.4266, 0.7958], ["As", "4a", 0, 0.1576, 0.7189]], "relaxed_in": "r²SCAN+rVV10", "starting_structure": "a calculated one from the Open Quantum Materials Database"}, "ground_state": {"method": "r²SCAN+rVV10", "program": "dft", "energy_above_hull_meV_per_atom": 62, "magnetic_order": "none"}, "notes_on_the_results": {"notes": ["By Löwdin's projections, Bi's p orbital along the axis of Vzz holds 1.38 electrons, and the two across it 1.28 each on average. These counts move charge from anions to cations, so they compare only between sites with like neighbours, and to about 0.03 electron. In our tests an imbalance of under 0.2 electron followed the gradient poorly.", "At Ba1, Ba2, Zn and As, a coarser mesh of k-points may change the gradient by up to a quarter, or by 0.04 × 10²¹ V/m² where it is small.", "Where the asymmetry is near 1, Vzz's sign and axis say little.", "The remaining notes are on the crystal's structure and ground state.", "The ground state's bands, in r²SCAN+rVV10, touch or overlap only slightly, and that functional can close a real gap."]}, "run_times": {"this_property": ["r²SCAN+rVV10 single point with electric field gradients, 2 runs (10 atoms, 800 eV cutoff): 87 s (600 k-points) and 1.8 min (1,280 k-points) on 16 vCPUs (AMD EPYC).", "r²SCAN+rVV10 single point (10 atoms, 270 k-points): 27 s on 16 vCPUs (AMD EPYC).", "Together these used 59 vCPU-minutes."]}}